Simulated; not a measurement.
{"material": "amorphous Bi₅₅Zr₂₃Ta₂₂ oxide", "nominal_atomic_percent": {"Bi": 19.4, "O": 64.73, "Ta": 7.76, "Zr": 8.11}, "how_its_cells_were_made": "The learned potential PET-MAD-S 1.6 cooled 6 melts of about 101 atoms (starting temperature 3600 to 4500 K) at 79 to 99 K/ps, with its pressure corrected to DFT's, to 45% of their starting temperature, and then to 300 K in a few ps. VASP, in r²SCAN+rVV10 without spin, then relaxed each glass's atoms and volume at 0 K. Springs kept the hot anions from pairing. So fast a quench leaves more disorder than a real glass has, and the composition may really crystallise or unmix.", "cell": "Number 3 of 6. One cell's values scatter about the glass's.", "atoms_in_the_cell": {"Bi": 19, "O": 64, "Ta": 7, "Zr": 9}, "structure": {"method": "A learned potential's quench, last relaxed in r²SCAN+rVV10 by our DFT code.", "cubic_cell_side_angstrom": 11.566, "positions_angstrom": {"Bi": [[2.85, 3.64, 10.51], [1.98, 8.45, 7.55], [10.09, 10.83, 10.28], [6.03, 10.88, 3.58], [0.23, 1.47, 1.63], [10.84, 6.84, 10.21], [4.01, 0.16, 7.36], [9.07, 4.39, 7.16], [0.3, 7.35, 4.66], [7.93, 7.88, 0.29], [1.17, 4.77, 6.91], [3.17, 8.55, 2.32], [8.48, 3.79, 1.44], [5.29, 5.11, 7.35], [3.78, 0.58, 1.52], [5.66, 3.14, 4.3], [7.75, 0.6, 7.19], [5.28, 8.81, 6.16], [9.87, 8.47, 7.26]], "O": [[5.38, 1.75, 7.88], [9.59, 7.3, 5.53], [8.44, 10.59, 3.29], [1.88, 1.03, 3.01], [9.02, 3.67, 5.05], [1.1, 3.74, 3.19], [8.71, 11.46, 0.19], [3.45, 8.24, 10.57], [0.24, 8.92, 6.57], [0.61, 8.66, 9.68], [0.32, 2.73, 5.61], [6.23, 6.79, 10.66], [5.79, 6.02, 5.31], [7.41, 0.63, 9.4], [10.43, 1.95, 3.29], [10.25, 3.25, 0.28], [4.76, 6.95, 8.12], [0.22, 0.11, 5.06], [4.97, 8.17, 3.76], [5.6, 4.17, 9.44], [4.33, 5.92, 2.43], [1.85, 6.53, 3.17], [7.3, 5.57, 7.92], [2.52, 2.27, 8.84], [9.96, 9.89, 5.15], [2.81, 9.75, 6.0], [0.47, 10.79, 11.4], [10.0, 4.73, 2.67], [5.95, 1.43, 3.2], [9.67, 0.01, 7.88], [2.7, 10.76, 9.72], [0.9, 0.22, 7.9], [5.18, 9.69, 8.22], [2.8, 4.02, 5.83], [2.88, 10.35, 0.84], [6.53, 4.55, 3.05], [2.2, 1.88, 11.51], [5.43, 1.41, 10.86], [1.39, 9.32, 3.32], [7.44, 7.31, 3.0], [10.89, 6.75, 8.11], [11.09, 1.34, 10.19], [0.75, 4.14, 10.03], [3.7, 3.39, 3.36], [10.29, 8.16, 2.9], [7.63, 3.26, 10.64], [1.91, 6.72, 6.31], [1.27, 8.26, 0.79], [11.0, 11.14, 2.42], [5.38, 11.0, 5.84], [10.64, 2.82, 8.02], [3.0, 0.97, 5.49], [8.74, 7.24, 9.96], [6.68, 9.45, 10.6], [3.78, 10.71, 3.29], [5.73, 10.99, 1.34], [10.04, 8.82, 0.12], [8.25, 5.59, 0.42], [9.28, 1.01, 5.49], [2.26, 4.78, 0.8], [9.52, 4.71, 9.54], [7.33, 8.98, 5.63], [7.78, 2.73, 7.77], [11.43, 5.2, 5.23]], "Ta": [[2.62, 4.94, 2.55], [1.95, 9.39, 10.87], [10.69, 3.27, 10.01], [5.84, 6.43, 3.52], [6.33, 2.33, 9.48], [10.61, 3.76, 4.11], [9.95, 11.46, 4.12]], "Zr": [[6.82, 11.33, 11.24], [2.05, 10.89, 4.53], [1.54, 0.82, 9.72], [2.13, 2.56, 4.63], [11.31, 9.26, 1.64], [5.2, 8.24, 9.64], [11.08, 1.09, 6.86], [7.46, 5.27, 10.04], [8.64, 8.54, 4.18]]}}, "density": {"method": "The volume that VASP's r²SCAN+rVV10 gave after the learned potential's quench.", "known_error": "It was 4% from the measured density (root mean square) in 45 oxide glasses and dense films.", "g_per_cm3": 7.6}, "thermal_conductivity": {"method": "Calculated by the harmonic theory of Allen and Feldman, in r²SCAN+rVV10 without spin, by our plane-wave PAW DFT code. That relaxed the cell's atoms again at its volume, to 0.003 eV/Å, and found its force constants by perturbation theory, at 500 eV and Γ. They were interpolated to 4×4×4 wavevectors, with the long-ranged forces of the Born charges. A mode's diffusivity sums its couplings to the others by the heat flux, and we gave that sum's delta function a Gaussian's standard deviation of 0.93 meV, which is four spacings of the lower half of the modes. The modes have Bose–Einstein statistics, and the structure is frozen at every temperature. Anharmonicity, the long free paths of sound waves, any electrons' heat and a film's interfaces are left out.", "known_error": "It usually reads low, and it failed its check on films. For about 55 bulk oxide glasses at room temperature, it gave a median 0.8 of the measured value, and 0.65 to 1.1 for eight in ten. About a quarter of those were measured as diffusivities, which we multiplied by our own heat capacities. For 19 oxide and nitride films the median was 0.8 too, but that range was 0.5 to 1.6, and it predicted the changes between one laboratory's films no better than assuming none. In–Zn and In–Ga–Zn oxides read 0.45 to 0.75, and no oxide of Hf or Zr could be checked. Other temperatures are nearly unchecked, and the cold values can be much lower still, as Si₃N₄'s was at 100 K.", "at_300_k_w_per_m_k": 0.573, "along_x_y_and_z_at_300_k_w_per_m_k": [0.576, 0.575, 0.568], "by_temperature_w_per_m_k": {"100 K": 0.291, "150 K": 0.396, "200 K": 0.476, "250 K": 0.533, "300 K": 0.573, "400 K": 0.623, "500 K": 0.65, "600 K": 0.666}}, "dielectric_response": {"method": "Perturbation theory in r²SCAN+rVV10 by our DFT code, on a shifted 2×2×2 mesh, with the ions' part from the harmonic modes at Γ. One soft mode can dominate that part in a cell.", "known_error": "These weren't themselves checked against measurements. In 356 oxide cells both constants were a median 2% above those of a method in VASP, whose static constant erred by about 25% against measured oxides. That one was 1.6 to 1.8 times too high for five of nine films with much La or Zr, and only 0.4 to 0.6 of the four highest measured constants, those of Nb₂O₅, SrTa₂O₆, LaLuO₃ and a bismuth borate.", "electronic_dielectric_constant": 4.78, "static_dielectric_constant": 26.6, "mean_born_charges_e": {"Bi": 4.17, "O": -2.61, "Ta": 5.97, "Zr": 5.13}}, "run_times": ["r²SCAN+rVV10 relaxation, perturbation theory with a field and Allen–Feldman sums in our DFT code (99 atoms): 687 s on 16 vCPUs (AMD EPYC)."]}